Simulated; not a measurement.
{"formula": "SrSbTe2F", "space_group": "P4/nmm", "property": "relaxed structure and formation energy", "method": {"name": "r²SCAN+rVV10", "program": "dft", "known_error": "On layered crystals in our tests, it missed measured formation enthalpies by 0.08 eV per atom and volumes by 1.9% on average. Its competing phases and elements may have used any of our builds. Put on one zero, their energies agreed within 0.13 meV per atom in nine of ten, but about one magnetic run in fifty ended in another state."}, "notes": ["A learned potential took the relaxation's first steps, and DFT finished it. No distortion of lower symmetry was looked for, except any that an order of spins or orbitals brings, so the crystal may be unstable against one.", "The hull is built from a list of measured and predicted phases of these elements, in the same method. Most of those were relaxed by a learned potential and then loosely by DFT, which in a few left the potential's cell as it was.", "A label such as Te1 counts that element's sites, in the structure's order.", "Our list of phases has no other structure of this formula, so none was compared.", "Without spin–orbit coupling, a narrow gap in r²SCAN+rVV10 of a compound of Sb, Te, Hg or Tl can be too wide as well as too narrow."], "caution": "Some of these results are doubtful; see the notes after them.", "values": {"formation_energy_eV_per_atom": -1.721, "energy_above_hull_meV_per_atom": 36, "cohesive_energy_eV_per_atom": 3.85, "band_gap_eV": 0.1, "gap_is_direct": true, "least_direct_gap_eV": 0.1, "density_g_per_cm3": 5.69, "volume_Å3_per_atom": 28.21, "magnetic_order": "none", "formation_energy_with_spin_orbit_eV_per_atom": -1.717, "band_gap_with_spin_orbit_eV": 0.0, "states_at_fermi_level_with_spin_orbit_per_eV_per_atom": null, "dimensions_of_bonding": 2, "is_polar": false, "nearest_neighbours_Å": {"Sr–F": 2.52, "Sb–Te": 2.76}, "neighbours": {"Sr": "4 F at 2.52 Å and 4 Te at 3.40 Å [SrF₄Te₄ square antiprism; 1 more Te at 4.19 Å]", "Sb": "6 Te (1 at 2.76, 4 at 3.07 and 1 at 3.64 Å)", "Te1": "5 Sb (4 at 3.07 and 1 at 3.64 Å)", "Te2": "1 Sb at 2.76 Å and 4 Sr at 3.40 Å", "F": "4 Sr at 2.52 Å"}, "lowest_mixture_of_other_formulas": [{"formula": "Sb2Te3", "space_group": "R-3m", "share_of_atoms": 0.5, "formation_energy_eV_per_atom": -0.128, "structure_is_from": "the Materials Project"}, {"formula": "SrF2", "space_group": "Fm-3m", "share_of_atoms": 0.3, "formation_energy_eV_per_atom": -4.284, "structure_is_from": "the Materials Project"}, {"formula": "SrTe", "space_group": "Fm-3m", "share_of_atoms": 0.2, "formation_energy_eV_per_atom": -2.04, "structure_is_from": "the Materials Project"}], "energy_above_that_mixture_meV_per_atom": 36}, "structure": {"origin_choice": 2, "cell": {"a": 4.287, "c": 15.353}, "sites": [["Sr", "2c", 0.25, 0.25, 0.0867], ["Sb", "2c", 0.25, 0.25, 0.6341], ["Te", "2c", 0.25, 0.25, 0.3972], ["Te", "2c", 0.25, 0.25, 0.8136], ["F", "2a", 0.75, 0.25, 0]], "relaxed_in": "r²SCAN+rVV10", "before_relaxation": {"source": "a calculated one from the Alexandria database", "space_group": "P4/nmm", "origin_choice": 2, "cell": {"a": 4.322, "c": 15.683}, "sites": [["Sr", "2c", 0.25, 0.25, 0.0876], ["Sb", "2c", 0.25, 0.25, 0.6336], ["Te", "2c", 0.25, 0.25, 0.4018], ["Te", "2c", 0.25, 0.25, 0.8116], ["F", "2a", 0.75, 0.25, 0]]}}, "notes_on_the_results": {"notes": ["Its filled and empty bands overlap or come close between the points of the k-mesh that was tried first. So its energy is from a series of denser meshes, the last two of which agree within 1 meV per atom.", "The values with spin–orbit coupling rest on a further run, with no atom moved. All the others leave it out. Its states at the Fermi level have no value with spin–orbit coupling, since the mesh of k-points doesn't resolve so few.", "With a gap as narrow as this crystal's, r²SCAN+rVV10 can put the wrong valley lowest, as it does in Ge.", "Through its 4 Te and 4 F, Sr shares faces with 4 Sr, edges with 4 Sr, and corners with 4 Sr and 4 Sb. Through its 6 Te, Sb shares edges with 8 Sb, and corners with 4 Sr and 4 Sb (Sb–Te–Sb 162°).", "The strongest bonds, judged by their lengths, form layers, and the shortest contact between those is Sb–Te at 3.64 Å.", "The formation energy is relative to fcc Sr (ferromagnetic in r²SCAN+rVV10, unlike the real metal; the moments lower that metal by about 8 meV per Sr atom), rhombohedral Sb, trigonal Te and F₂ molecules.", "No moments survive from a start with parallel spins.", "The band gap is direct, at a point near k = (0.47, 0, 0.29). The valence bands are as high at a point near k = (0.47, 0, 0), to within 0.01 eV. Here k is in the reciprocal axes of the conventional cell.", "With spin–orbit coupling any gap is at most 0.04 eV."]}, "run_times": {"relaxation_and_ground_state": ["The learned potential PET-MAD, first guess at the structure, which DFT may not use (10 atoms): 14 s on 4 vCPUs (AMD EPYC).", "r²SCAN+rVV10 single point, 3 runs (10 atoms): from 10 s (50 k-points, light settings) to 15 s (50 k-points, spin-polarised, light settings) on 4 vCPUs (AMD EPYC), summing to 38 s.", "r²SCAN+rVV10 relaxation (10 atoms, 64 k-points, 7 steps): 27 s on 4 vCPUs (AMD EPYC).", "r²SCAN+rVV10 relaxation (10 atoms, 144 k-points, 6 steps): 11 s on 16 vCPUs (AMD EPYC).", "r²SCAN+rVV10 single point with band energies, 3 runs (10 atoms, 100 k-points): from 8 s (bands at 62 k-points) to 11 s (bands at 42 k-points) on 16 vCPUs (AMD EPYC), summing to 27 s.", "r²SCAN+rVV10 single point with band energies, 3 runs (10 atoms, 100 k-points): from 14 s (bands at 23 k-points) to 15 s (bands at 20 k-points) on 4 vCPUs (AMD EPYC), summing to 43 s.", "r²SCAN+rVV10 relaxation, 2 runs (10 atoms, 4 steps): 68 s (768 k-points) and 87 s (324 k-points) on 4 vCPUs (Intel Xeon).", "r²SCAN+rVV10 single point, 2 runs (10 atoms): 18 s (128 k-points) and 43 s (768 k-points) on 4 vCPUs (Intel Xeon).", "r²SCAN+rVV10 single point with band energies, 5 runs (10 atoms, 243 k-points): from 15 s (bands at 15 k-points) to 47 s (bands at 103 k-points) on 4 vCPUs (Intel Xeon), summing to 2.2 min.", "r²SCAN+rVV10+SOC single point with band energies (10 atoms, 128 k-points, bands at 12 k-points): 96 s on 4 vCPUs (Intel Xeon).", "r²SCAN+rVV10+SOC single point with density of states (10 atoms, 98 k-points, 784-point k-mesh for the density of states): 1.9 min on 4 vCPUs (Intel Xeon).", "Together these used 56 vCPU-minutes."]}}